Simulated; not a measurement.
{"material": "amorphous SiO₂/largely crystalline HfO₂ with an oxide layer of 50% Rb and 50% Ta", "family": "dipole layers between amorphous silica and largely crystalline hafnia", "design": {"dopant": "Rb", "codopant": "Ta", "share": 50}, "added_cations_1e14_per_cm2": {"Rb": 3.63, "Ta": 3.63}, "method": "Learned potentials made this structure. NEP89 quenched the two films, and PET-MAD relaxed them, and then, with every mass set to 25 u, melted the middle of the stack at 5000 K, held it at 3200 K for 4.5 ps, cooled it to 1400 K in 9 ps and then to 100 K, and relaxed it. r²SCAN at 500 eV (PAW, Γ point, dipole correction) then relaxed it for up to 12 steps, towards 0.12 eV/Å. Atoms tagged 0 stayed where the potentials put them, and those tagged 2 moved as one body. The undoped stacks' and crystalline oxides' values were calculated beforehand in the DFT code, with the same PAW files. A threshold shift is the vacuum step of a blank, which is the same stack with a layer of HfO₂, less this stack's.", "check_against_measurements": "This method missed its check: for six elements, differences between mean shifts were 0.32 V off, where 0.25 was allowed and predicting no change gives 0.44. That supports a large change's direction, and not its size. The other quantities are unchecked. No measured shift was compared for Rb.", "limits": "There is no silicon channel, gate metal or fixed charge, and the layer was put at the interface by hand. The potentials have no explicit long-range electrostatics. PET-MAD's energies favour large dipoles more than r²SCAN's do, so it probably exaggerates differences between layers. The slab's free faces can set its gap. The melt's height is fixed by an assumed volume for each oxide, which the added thickness mostly repeats.", "note": "This is one small glass. Its step scatters from glass to glass by 0.6 to 1.2 V, depending on the layer, so only the mean of many is a prediction. A state's shares are as the DFT code divides it among the atoms, and another division would give other shares.", "zero_of_the_shifts": "The blank only adds HfO₂ to HfO₂, which should shift nothing, yet its vacuum step lies 0.26 ± 0.05 V from that of the stack with no layer, for an unknown cause. So the zero of these shifts is unsure by about that much, and those from the blank were mostly more negative than the measured ones.", "threshold_shift_of_all_cells_V": {"mean": -1.18, "standard_error": 0.084, "cells": 128, "mean_from_the_stack_with_no_layer": -0.916}, "r2SCAN": {"vacuum_step_hafnia_less_silica_eV": -0.319, "slab_gap_eV": 4.155, "highest_filled_state_shares": {"Si": 0.0, "O": 0.96, "Hf": 0.03, "Rb": 0.0, "Ta": 0.01}, "lowest_empty_state_shares": {"Si": 0.0, "O": 0.39, "Hf": 0.61, "Rb": 0.0, "Ta": 0.0}, "threshold_shift_V": -1.225, "largest_force_left_eV_per_angstrom": 0.102, "dopants": {"Rb": {"effective_coordination_number": 6.24, "oxygen_bond_angstrom": 2.997, "share_of_its_oxygens_on_Si": 0.33, "share_of_its_oxygens_on_Hf": 0.63}, "Ta": {"effective_coordination_number": 4.47, "oxygen_bond_angstrom": 1.918, "share_of_its_oxygens_on_Si": 0.16, "share_of_its_oxygens_on_Hf": 0.74}}, "Si_O_Si_bridges": 46, "oxygens_on_one_Si": 4, "O_O_bonds": 0}, "structure_from_the_learned_potentials": {"cell_angstrom": [10.5, 10.5, 30.0], "elements": "Si O Si Si Si O O O O Si O O Si O O O O O Si O O Si O O Si Si O Si O Si O O O O Si O O Si O Si O O O Si Si O Si Si Si O Si O O O Si O O O O O O O O Si O O O O O Si O O Hf O Hf O O O O O O Hf O O O Hf Hf O Hf O O Hf Hf Hf O O Hf O Hf O O Hf Hf Hf O Hf O O O Hf O O Hf Hf Hf O O O O O O Hf O O Hf O O O O O O O O O O Hf O O Hf Hf O O O O Rb O O O O O Rb O O Ta Ta Ta Rb O O O O Rb Ta O", "tags": "00001001110001000001110011011001110110111000011011000011100110111100100022121212221221212222211121112112212222112212212112211122222111111211111111111111111111111111", "positions_angstrom": [[8.664, 9.329, 6.444], [10.185, 8.838, 6.383], [7.684, 6.596, 6.297], [7.259, 2.282, 8.723], [9.022, 8.689, 11.306], [2.057, 10.131, 6.365], [5.978, 1.662, 7.929], [2.282, 6.046, 11.649], [4.645, 7.109, 12.291], [2.742, 2.354, 9.299], [9.453, 3.037, 5.45], [3.985, 9.291, 7.84], [4.941, 5.082, 6.47], [10.471, 0.326, 9.573], [10.035, 4.465, 7.699], [1.264, 8.725, 8.429], [8.048, 9.364, 7.964], [1.68, 3.224, 8.496], [7.469, 8.053, 8.764], [6.287, 6.889, 15.652], [3.583, 7.358, 9.793], [3.498, 0.664, 13.412], [6.226, 5.941, 5.954], [8.746, 0.332, 5.834], [5.144, 4.317, 9.372], [3.79, 6.419, 11.12], [8.416, 2.32, 7.608], [9.401, 0.953, 10.645], [4.154, 3.07, 9.442], [5.539, 1.998, 6.384], [4.389, 0.881, 6.113], [7.378, 6.038, 13.18], [0.032, 8.48, 10.72], [8.103, 1.699, 9.998], [3.386, 0.126, 7.155], [2.128, 2.09, 10.751], [0.456, 4.927, 10.152], [2.026, 5.938, 6.318], [8.714, 10.257, 11.461], [3.649, 10.036, 11.38], [6.66, 3.688, 9.352], [6.88, 1.986, 5.461], [7.811, 8.13, 5.696], [4.512, 8.522, 9.142], [0.859, 4.606, 8.613], [10.246, 1.84, 11.731], [1.287, 2.28, 12.104], [1.22, 8.806, 6.807], [0.875, 5.218, 11.706], [4.769, 5.178, 10.676], [9.922, 4.499, 6.07], [8.8, 5.603, 5.675], [1.813, 5.718, 7.919], [5.887, 7.891, 8.623], [8.891, 6.584, 13.377], [1.224, 3.839, 12.503], [4.221, 0.983, 11.946], [4.932, 5.23, 8.074], [3.539, 5.602, 5.852], [2.267, 9.898, 10.544], [2.064, 1.515, 13.34], [0.9, 5.006, 5.554], [4.814, 9.505, 10.405], [0.906, 9.484, 9.795], [7.964, 8.011, 10.284], [3.884, 6.761, 14.943], [4.967, 3.49, 6.16], [1.839, 7.519, 6.065], [10.482, 1.982, 17.076], [8.409, 1.913, 6.037], [7.998, 6.759, 7.912], [3.024, 1.074, 8.398], [6.219, 5.227, 23.024], [7.331, 3.477, 22.733], [4.376, 10.115, 20.592], [10.052, 10.475, 22.536], [0.473, 3.751, 18.818], [7.662, 1.728, 24.547], [5.217, 1.435, 17.028], [4.853, 1.725, 24.499], [10.051, 3.47, 22.532], [3.555, 10.474, 24.122], [3.202, 9.59, 12.922], [2.083, 10.474, 22.73], [7.333, 10.48, 22.734], [4.481, 7.187, 16.811], [0.968, 1.724, 23.013], [5.933, 5.231, 20.948], [0.969, 8.725, 23.015], [2.411, 8.726, 24.545], [2.41, 1.727, 24.539], [8.807, 3.475, 24.12], [0.969, 5.223, 23.014], [9.719, 3.69, 20.423], [7.704, 1.476, 16.91], [8.331, 2.542, 19.646], [6.22, 8.729, 23.022], [5.104, 4.581, 13.806], [10.052, 6.938, 20.327], [8.807, 5.394, 20.116], [4.803, 10.478, 22.539], [4.807, 6.944, 20.449], [1.971, 5.209, 19.077], [8.806, 10.477, 24.122], [7.664, 5.226, 24.55], [1.406, 1.882, 18.728], [10.105, 1.726, 24.492], [4.854, 5.226, 24.498], [2.082, 6.975, 22.732], [6.217, 1.728, 23.023], [5.638, 1.749, 20.771], [5.59, 7.3, 18.601], [3.556, 6.974, 24.124], [3.553, 3.475, 24.122], [9.897, 10.187, 20.432], [10.05, 6.974, 22.532], [4.853, 8.724, 24.495], [6.029, 8.723, 20.885], [2.41, 5.224, 24.544], [0.286, 0.023, 18.658], [3.031, 0.503, 19.327], [8.809, 6.975, 24.123], [7.663, 8.731, 24.549], [0.502, 1.674, 20.718], [4.703, 3.675, 20.338], [3.48, 5.446, 20.378], [4.802, 6.975, 22.539], [10.105, 5.223, 24.489], [4.802, 3.475, 22.54], [2.082, 3.476, 22.727], [10.105, 8.72, 24.491], [8.252, 0.07, 18.999], [0.657, 8.757, 20.935], [5.482, 10.348, 18.95], [3.463, 8.432, 20.439], [7.911, 8.29, 15.829], [0.801, 5.233, 20.944], [7.331, 6.978, 22.739], [6.682, 1.727, 18.833], [7.117, 8.739, 18.866], [9.478, 9.748, 16.032], [8.7, 8.494, 20.264], [5.795, 3.476, 18.73], [0.695, 6.698, 18.755], [8.403, 4.827, 17.194], [8.276, 7.656, 17.687], [9.179, 6.81, 14.94], [4.38, 0.761, 14.724], [3.244, 5.867, 17.582], [8.937, 8.091, 12.764], [7.06, 3.372, 12.262], [7.021, 9.677, 14.513], [6.952, 2.004, 14.444], [9.368, 0.564, 17.321], [3.853, 0.249, 17.568], [5.443, 6.301, 13.887], [3.36, 3.57, 15.644], [6.642, 9.471, 16.956], [2.938, 3.204, 19.277], [10.11, 5.82, 12.533], [3.634, 9.014, 16.879], [1.296, 8.22, 15.157], [6.366, 0.677, 15.425], [2.45, 1.28, 16.999]]}, "structure_after_r2SCAN": {"cell_angstrom": [10.5, 10.5, 30.0], "elements": "Si O Si Si Si O O O O Si O O Si O O O O O Si O O Si O O Si Si O Si O Si O O O O Si O O Si O Si O O O Si Si O Si Si Si O Si O O O Si O O O O O O O O Si O O O O O Si O O Hf O Hf O O O O O O Hf O O O Hf Hf O Hf O O Hf Hf Hf O O Hf O Hf O O Hf Hf Hf O Hf O O O Hf O O Hf Hf Hf O O O O O O Hf O O Hf O O O O O O O O O O Hf O O Hf Hf O O O O Rb O O O O O Rb O O Ta Ta Ta Rb O O O O Rb Ta O", "tags": "00001001110001000001110011011001110110111000011011000011100110111100100022121212221221212222211121112112212222112212212112211122222111111211111111111111111111111111", "positions_angstrom": [[8.664, 9.329, 6.444], [10.185, 8.838, 6.383], [7.684, 6.596, 6.297], [7.259, 2.282, 8.723], [9.02, 8.673, 11.313], [2.057, 10.131, 6.365], [5.978, 1.662, 7.929], [2.295, 6.039, 11.651], [4.667, 7.112, 12.301], [2.74, 2.352, 9.302], [9.453, 3.037, 5.45], [3.985, 9.291, 7.84], [4.941, 5.082, 6.47], [10.45, 0.311, 9.566], [10.035, 4.465, 7.699], [1.264, 8.725, 8.429], [8.048, 9.364, 7.964], [1.68, 3.224, 8.496], [7.469, 8.053, 8.764], [6.204, 6.73, 15.771], [3.593, 7.363, 9.81], [3.438, 0.642, 13.378], [6.226, 5.941, 5.954], [8.746, 0.332, 5.834], [5.144, 4.318, 9.377], [3.806, 6.423, 11.14], [8.416, 2.32, 7.608], [9.383, 0.939, 10.643], [4.15, 3.072, 9.441], [5.539, 1.998, 6.384], [4.389, 0.881, 6.113], [7.377, 6.029, 13.21], [0.03, 8.472, 10.721], [8.084, 1.676, 9.99], [3.386, 0.126, 7.155], [2.103, 2.081, 10.738], [0.466, 4.939, 10.15], [2.026, 5.938, 6.318], [8.71, 10.24, 11.463], [3.64, 10.034, 11.355], [6.66, 3.686, 9.346], [6.88, 1.986, 5.461], [7.811, 8.13, 5.696], [4.512, 8.522, 9.142], [0.859, 4.606, 8.613], [10.217, 1.848, 11.71], [1.256, 2.278, 12.089], [1.22, 8.806, 6.807], [0.882, 5.224, 11.711], [4.772, 5.181, 10.676], [9.922, 4.499, 6.07], [8.8, 5.603, 5.675], [1.813, 5.718, 7.919], [5.887, 7.891, 8.623], [8.888, 6.574, 13.396], [1.219, 3.834, 12.488], [4.181, 0.986, 11.931], [4.932, 5.23, 8.074], [3.539, 5.602, 5.852], [2.266, 9.896, 10.509], [2.002, 1.478, 13.315], [0.9, 5.006, 5.554], [4.819, 9.527, 10.384], [0.894, 9.479, 9.795], [7.967, 8.001, 10.28], [3.835, 6.805, 14.912], [4.967, 3.49, 6.16], [1.839, 7.519, 6.065], [10.279, 1.904, 17.062], [8.409, 1.913, 6.037], [7.998, 6.759, 7.912], [3.024, 1.074, 8.398], [5.999, 5.2, 23.024], [7.111, 3.45, 22.734], [4.192, 10.095, 20.587], [9.832, 10.448, 22.536], [0.267, 3.707, 18.798], [7.441, 1.701, 24.548], [5.071, 1.32, 16.972], [4.632, 1.697, 24.5], [9.831, 3.443, 22.532], [3.335, 10.447, 24.123], [3.165, 9.572, 12.877], [1.863, 10.446, 22.731], [7.112, 10.452, 22.734], [4.334, 7.119, 16.836], [0.747, 1.697, 23.013], [5.72, 5.2, 20.936], [0.749, 8.697, 23.016], [2.19, 8.698, 24.546], [2.19, 1.7, 24.539], [8.587, 3.447, 24.121], [0.749, 5.196, 23.014], [9.53, 3.662, 20.424], [7.533, 1.479, 16.933], [8.124, 2.557, 19.63], [6.0, 8.701, 23.022], [5.08, 4.593, 13.845], [9.862, 6.906, 20.324], [8.621, 5.364, 20.134], [4.583, 10.45, 22.54], [4.604, 6.916, 20.453], [1.757, 5.167, 19.062], [8.586, 10.45, 24.123], [7.443, 5.198, 24.55], [1.208, 1.843, 18.699], [9.884, 1.698, 24.492], [4.633, 5.199, 24.498], [1.861, 6.947, 22.732], [5.996, 1.7, 23.023], [5.437, 1.717, 20.758], [5.413, 7.303, 18.604], [3.335, 6.946, 24.124], [3.333, 3.447, 24.123], [9.73, 10.172, 20.437], [9.83, 6.946, 22.532], [4.633, 8.697, 24.496], [5.838, 8.697, 20.882], [2.19, 5.197, 24.544], [0.094, -0.023, 18.638], [2.848, 0.482, 19.323], [8.589, 6.948, 24.124], [7.443, 8.704, 24.549], [0.303, 1.642, 20.702], [4.504, 3.644, 20.325], [3.284, 5.423, 20.337], [4.582, 6.948, 22.539], [9.885, 5.195, 24.489], [4.582, 3.448, 22.54], [1.862, 3.449, 22.727], [9.885, 8.693, 24.492], [8.079, 0.065, 19.056], [0.463, 8.726, 20.931], [5.295, 10.291, 18.924], [3.28, 8.416, 20.435], [7.824, 8.162, 15.898], [0.618, 5.202, 20.928], [7.111, 6.951, 22.739], [6.507, 1.695, 18.825], [6.967, 8.717, 18.92], [9.3, 9.702, 15.977], [8.514, 8.471, 20.288], [5.569, 3.42, 18.696], [0.499, 6.659, 18.745], [8.183, 4.712, 17.268], [8.111, 7.56, 17.761], [9.172, 6.802, 14.96], [4.314, 0.723, 14.687], [3.06, 5.837, 17.553], [8.944, 8.076, 12.77], [6.978, 3.265, 12.375], [6.627, 9.288, 14.557], [7.056, 1.559, 14.343], [9.158, 0.496, 17.31], [3.68, 0.206, 17.574], [5.424, 6.313, 13.942], [3.47, 3.518, 15.808], [6.705, 9.525, 16.994], [2.738, 3.173, 19.249], [10.12, 5.824, 12.543], [3.529, 8.97, 16.867], [1.229, 8.304, 15.077], [6.242, 0.438, 15.424], [2.289, 1.25, 16.981]]}, "run_times": ["melt and quench of 2 cells with the learned potential PET-MAD, 64 runs (164 atoms): 2,657 to 6,683 s each on 4 vCPUs (AMD EPYC, Intel Xeon).", "r²SCAN relaxation, 128 runs (164 atoms): 102 to 1,099 s each on 16 vCPUs (AMD EPYC, Intel Xeon).", "HSE06 single point, 4 runs (164 atoms): 450 to 1,037 s each on 16 vCPUs (AMD EPYC, Intel Xeon)."]}